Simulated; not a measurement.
{"formula": "Ca2MnTiO6", "space_group": "I4/m", "property": "relaxed structure and formation energy", "method": {"name": "r²SCAN+U (U = 1.7 eV on Mn and 1.4 eV on Ti)", "program": "dft", "known_error": "On oxides and halides with a U in our tests, it missed measured formation enthalpies by 0.03 eV per atom and volumes by 1% on average. Its competing phases and elements may have used any of our builds. Put on one zero, their energies agreed within 0.13 meV per atom in nine of ten, but about one magnetic run in fifty ended in another state."}, "notes": ["A learned potential took the relaxation's first steps, and DFT finished it. No distortion of lower symmetry was looked for, except any that an order of spins or orbitals brings, so the crystal may be unstable against one.", "The hull is built from a list of measured and predicted phases of these elements, in the same method. Most of those were relaxed by a learned potential and then loosely by DFT, which in a few left the potential's cell as it was.", "The energies of the metals with a U, and of O₂, F₂ and Cl₂, each have a shift that is fitted to measured formation enthalpies.", "A label such as O1 counts that element's sites, in the structure's order.", "The formation energy is relative to fcc Ca, Mn's fitted energy, Ti's fitted energy and O₂'s fitted energy.", "A real form can lie above another if it is made at high pressure or temperature. DFT can also misrank two forms, as r²SCAN puts rutile above anatase, and hcp Co above bcc.", "Its gap is called direct or indirect in the zone of the magnetic cell, which is twice as large as the crystal's primitive cell and folds its bands.", "In our tests on oxides, the gap in r²SCAN with a U missed measured ones by 0.5 eV on average, and was about as often too wide as too narrow.", "r²SCAN+U can choose the wrong magnetic order, or give one to a crystal that really has none."], "values": {"formation_energy_eV_per_atom": -2.998, "energy_above_hull_meV_per_atom": 13, "band_gap_eV": 1.89, "gap_is_direct": true, "least_direct_gap_eV": 1.89, "density_g_per_cm3": 4.31, "volume_Å3_per_atom": 10.74, "magnetic_order": "antiferromagnetic", "kind_of_order_is_decided_in_this_method": true, "net_moment_μB_per_formula_unit": 0.0, "dimensions_of_bonding": 3, "is_polar": false, "nearest_neighbours_Å": {"Mn–O": 1.89, "Ti–O": 1.94, "Ca–O": 2.42}, "neighbours": {"Ca": "12 O (4 at 2.42, 4 at 2.65 and 4 at 2.97 Å) [distorted CaO₁₂ cuboctahedron]", "Mn": "6 O at 1.89 Å [MnO₆ octahedron]", "Ti": "6 O at 1.94 Å [TiO₆ octahedron]", "O1": "1 Mn at 1.89 Å, 1 Ti at 1.94 Å (Mn–O–Ti 180°) and 4 Ca at 2.65 Å", "O2": "1 Mn at 1.89 Å, 1 Ti at 1.94 Å (Mn–O–Ti 156°) and 4 Ca (2 at 2.42 and 2 at 2.97 Å)"}, "shortest_distances_of_other_pairs_Å": {"Ca–Mn": 3.27, "Ca–Ti": 3.27, "Ca–Ca": 3.74, "Mn–Ti": 3.74}, "lowest_mixture_of_other_formulas": [{"formula": "CaTiO3", "space_group": "Pnma", "share_of_atoms": 0.5, "formation_energy_eV_per_atom": -3.455, "structure_is_from": "the Materials Project"}, {"formula": "Ca2Mn3O8", "space_group": "C2/m", "share_of_atoms": 0.325, "formation_energy_eV_per_atom": -2.432, "structure_is_from": "the Materials Project"}, {"formula": "Ca2MnO4", "space_group": "I4_1/acd", "share_of_atoms": 0.175, "formation_energy_eV_per_atom": -2.784, "structure_is_from": "the Materials Project"}], "energy_above_that_mixture_meV_per_atom": 7}, "structure": {"cell": {"a": 5.294, "c": 7.662}, "sites": [["Ca", "4d", 0, 0.5, 0.25], ["Mn", "2a", 0, 0, 0], ["Ti", "2b", 0, 0, 0.5], ["O", "4e", 0, 0, 0.2463], ["O", "8h", 0.1928, 0.2999, 0]], "relaxed_in": "r²SCAN+U (U = 1.7 eV on Mn and 1.4 eV on Ti)", "before_relaxation": {"source": "a calculated one from the Open Quantum Materials Database", "space_group": "I4/m", "cell": {"a": 5.307, "c": 7.687}, "sites": [["Ca", "4d", 0, 0.5, 0.25], ["Mn", "2a", 0, 0, 0], ["Ti", "2b", 0, 0, 0.5], ["O", "4e", 0, 0, 0.2466], ["O", "8h", 0.1906, 0.3025, 0]]}}, "notes_on_the_results": {"notes": ["Through its 12 O, Ca shares faces with 6 Ca, 4 Mn and 4 Ti, and corners with 12 Ca. Through its 6 O, Mn shares faces with 8 Ca, and corners with 6 Ti. Through its 6 O, Ti shares faces with 8 Ca, and corners with 6 Mn.", "The crystal lies 13 meV per atom above another structure of this formula, one from the Materials Project in space group P2_1/c. That structure has a formation energy of −3.011 eV per atom and 10.7 Å³ per atom, and is listed with 20 atoms in its primitive cell. On its own mesh of k-points, that structure's gap is 2.1 eV in r²SCAN+U (a full calculation may find another magnetic order, and a gap that differs by about 1 eV).", "The relaxed crystal is itself among the listed phases, one from the Materials Project, and the Materials Project or the COD lists a sample in its space group.", "Occupations of the d shells' natural orbitals, out of 1 for each spin, with U = 1.7 eV on Mn and 1.4 eV on Ti: Mn, majority 0.99 × 3, 0.47, 0.46 and minority 0.33, 0.32, 0.15, 0.14 × 2; Ti, 0.29, 0.28, 0.19 × 3 in both spins."]}, "run_times": {"relaxation_and_ground_state": ["The learned potential PET-OMat, first guess at the structure, which DFT may not use (10 atoms): 9 s on 4 vCPUs (Intel Xeon).", "r²SCAN+U single point, 8 runs (spin-polarised): from 8 s (10 atoms, 4×4×4 k-mesh, light settings) to 18 s (10 atoms, 400 k-points) on 4 vCPUs (AMD EPYC), summing to 1.8 min.", "r²SCAN+U single point (20 atoms, 200 k-points, spin-polarised): 7 s on 16 vCPUs (AMD EPYC).", "r²SCAN+U relaxation (10 atoms, 72 k-points, spin-polarised, 5 steps): 14 s on 4 vCPUs (AMD EPYC).", "r²SCAN+U single point (10 atoms, 4×4×4 k-mesh, light settings): 5 s on 4 vCPUs (AMD EPYC).", "r²SCAN+U single point with band energies, 2 runs (20 atoms, 200 k-points, spin-polarised): 13 s (bands at 3 k-points) and 20 s (bands at 46 k-points) on 16 vCPUs (AMD EPYC).", "Together these used 20 vCPU-minutes."]}}